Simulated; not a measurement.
{"formula": "FrK2Yb(PO4)2", "space_group": "P-3m1", "property": "orbital make-up of the electronic states", "method": {"name": "r²SCAN, with Löwdin's projections of the states", "program": "our DFT code", "known_error": "In our tests on 61 crystals, our DFT code and VASP agreed within 0.05 eV on a centre and 1 point on a share nine times in ten, but another choice of orbitals often changes a share by 10 to 60% of itself, and typically moves a centre by 0.1 eV, or by 0.3 for an early metal's d and 0.7 for a metal's p."}, "notes": ["Our DFT code projects the states on free atoms' orbitals, made orthogonal by Löwdin's method, and our own script averages over energy, so counts and shares are approximate.", "A shell's centre is the mean energy of the middle 80% of its filled states, over all its element's atoms, and its marks are the means around their 10% and 90% points. Its count includes its share of the bonds, so a formally empty shell has one too.", "What a shell has below the lowest energy that is counted, as in the 2s bands of N, O and F, is left out, so its count can be short.", "Energies are from the valence-band top, and states are counted down to −12 eV, or −17 for K 3p. A shell may have gaps between its marks, so its centre is a mean and needn't be a level. Weight in a distant band can pull a mark far out, and the centre too.", "The shares of the highest filled and the lowest empty state are means over any states that are degenerate with them. Those within 0.3 eV can differ, since a flatter band nearby can outweigh that state.", "The rest of the states lies in shells that aren't named, such as most elements' outer s, or in no orbital, as between the atoms. Most metals' empty p shells aren't projected on, so their neighbours' counts and shares take in part of that weight.", "The d shell of Yb is wide enough to take in part of the neighbours' states, so its weight in the filled states can be too high.", "These states are calculated without spin–orbit coupling, which would split Yb 4f.", "The remaining notes are on the crystal's structure and ground state.", "Nearly all the compounds of Fr from which the hull is built are copies of like elements' compounds, so a missing competing phase is likelier than usual.", "r²SCAN binds trivalent Yb too weakly, by about 0.6 eV for each Yb atom beyond its usual error, and divalent YbCl₂ by 0.4, in our tests against measurement. It also puts Yb's filled 4f levels too high, which narrows the gap of a compound of divalent Yb or closes it.", "Beside the open 4f shell of trivalent Ce, Eu or Yb, the gap in r²SCAN usually opens at the 4f levels, and was 4 to 8 times too narrow in our tests on five oxides.", "With spin–orbit coupling a gap in r²SCAN is usually too narrow, so it needn't be nearer the real one than the gap without.", "r²SCAN can choose the wrong magnetic order, or give one to a crystal that really has none."], "caution": "The crystal's structure or ground state is in some doubt; see the notes after the results.", "structure": {"cell": {"a": 5.648, "c": 8.009}, "sites": [["Fr", "1a", 0, 0, 0], ["K", "2d", "1/3", "2/3", 0.2541], ["Yb", "1b", 0, 0, 0.5], ["P", "2d", "1/3", "2/3", 0.7258], ["O", "2d", "1/3", "2/3", 0.9148], ["O", "6i", 0.1847, 0.8153, 0.6582]], "relaxed_in": "r²SCAN", "starting_structure": "a guess, made by putting other elements into another crystal's structure, with its cell estimated from like compounds, by learned potentials and a fit to DFT's volumes"}, "values": {"filled_shells": {"K 3p": {"electrons_per_atom": 6.0, "centre_eV": -12.02, "lower_mark_eV": -12.1, "upper_mark_eV": -12.0}, "Yb 5d": {"electrons_per_atom": 1.3, "centre_eV": -3.78, "lower_mark_eV": -7.0, "upper_mark_eV": -1.3}, "Yb 4f": {"electrons_per_atom": 13.0, "centre_eV": -1.26, "lower_mark_eV": -2.4, "upper_mark_eV": -0.3}, "P 3p": {"electrons_per_atom": 1.1, "centre_eV": -4.9, "lower_mark_eV": -5.8, "upper_mark_eV": -2.6}, "O 2p": {"electrons_per_atom": 5.1, "centre_eV": -2.58, "lower_mark_eV": -5.9, "upper_mark_eV": -0.4}}, "shares_within_0.3_eV_of_the_valence_band_top_percent": {"O 2p": 65, "Yb 4f": 33, "the rest": 1}, "shares_within_0.3_eV_of_the_conduction_band_bottom_percent": {"Yb 4f": 91, "O 2p": 8, "the rest": 1}, "shares_of_the_highest_filled_state_percent": {"Yb 4f": 51, "O 2p": 48, "the rest": 1}, "shares_of_the_lowest_empty_state_percent": {"Yb 4f": 95, "O 2p": 3, "the rest": 1}, "other_spins_edge_below_the_valence_band_top_eV": 0.16, "other_spins_edge_above_the_conduction_band_bottom_eV": 4.59, "top_and_bottom_have_opposite_spins": false}, "ground_state": {"method": "r²SCAN", "program": "our DFT code", "energy_above_hull_meV_per_atom": 0, "magnetic_order": "ferromagnetic", "kind_of_order_is_decided_in_this_method": false}, "notes_on_the_results": {"notes": ["The highest energy at which K 3p holds most of the states is −11.96 eV, and the next band begins 3.80 eV above that.", "The remaining notes are on the crystal's structure and ground state.", "The magnetic order is undecided, since the lowest states are too close to rank with confidence.", "The gap depends on the order: in r²SCAN and on the same k-points, another state, with opposed spins and no net moment, has a gap that is 0.08 eV wider."]}, "run_times": {"this_property": ["Our DFT code, r²SCAN single point with density of states (14 atoms, 144 k-points, 1,008-point k-mesh for the density of states, spin-polarised): 93 s on 16 vCPUs (Intel Xeon)."]}}